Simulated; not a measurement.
{"formula": "Cs3PaSe4", "space_group": "Cmmm", "property": "spin–orbit splittings at the band edges", "method": {"name": "r²SCAN with spin–orbit coupling", "program": "dft", "known_error": "In our tests on 11 semiconductors with no atom heavier than tellurium, r²SCAN's split-off energies were typically 5% under the measured ones (in Carrier and Wei, arXiv:cond-mat/0403409), while its gaps are usually too narrow, and its spin splittings have had only one test against measurement (Sakano et al., arXiv:1205.3005)."}, "notes": ["The bands, and so the gap, were made self-consistent with spin–orbit coupling, with no atom moved.", "The crystal has an inversion, which with time reversal keeps every level twofold, so no band's spins are split.", "Coordinates of k are in the reciprocal axes of the conventional cell.", "The remaining notes are on the crystal's structure and ground state.", "Few compounds of Pa have been made, so a missing competing phase is likelier than usual.", "The gap in r²SCAN+rVV10 is typically 20 to 30% too narrow, by our tests.", "With spin–orbit coupling a gap in r²SCAN+rVV10 is usually too narrow, so it needn't be nearer the real one than the gap without."], "values": {"r²SCAN_gap_without_the_coupling_eV": 1.35, "r²SCAN_gap_with_the_coupling_eV": 1.08, "valence_top_at": "zone-boundary point k = (0, 1, 0)", "conduction_bottom_at": "zone-boundary point k = (0.5, 0.5, 0.5)", "valence_spin_splitting_meV": 0, "valence_spin_splitting_coefficient_α_eV_Å": 0, "conduction_spin_splitting_meV": 0, "conduction_spin_splitting_coefficient_α_eV_Å": 0}, "structure": {"cell": {"a": 10.019, "b": 13.974, "c": 4.422}, "sites": [["Cs", "2a", 0, 0, 0], ["Cs", "4f", 0.25, 0.25, 0.5], ["Pa", "2b", 0.5, 0, 0], ["Se", "4h", 0.3116, 0, 0.5], ["Se", "4i", 0, 0.3092, 0]], "relaxed_in": "r²SCAN+rVV10", "starting_structure": "a calculated one from the Alexandria database"}, "ground_state": {"method": "r²SCAN+rVV10", "program": "dft", "energy_above_hull_meV_per_atom": 0, "magnetic_order": "none"}, "notes_on_the_results": {"notes": ["Without the coupling, the conduction edge at the zone-boundary point k = (0.5, 0.5, 0.5) has three levels within 211 meV. With it, the second pair of levels there lies 414 meV higher than the first, and the third 674 meV higher. The closest fit to one threefold level has a split-off energy of 518 meV. That doesn't count as a value, since they may be unrelated f levels of Pa.", "Without the coupling, the valence edge isn't a threefold level that lies clear of the other bands, so it gets no split-off energy."]}, "run_times": {"this_property": ["r²SCAN single point, 2 runs (8 atoms): 10 s (32 k-points) and 15 s (144 k-points) on 4 vCPUs (Intel Xeon).", "r²SCAN single point with band energies, 2 runs (8 atoms, 32 k-points): 14 s (bands at 30 k-points) and 26 s (bands at 58 k-points) on 4 vCPUs (Intel Xeon).", "r²SCAN+SOC single point with band energies (8 atoms, 32 k-points, with a search for the band edges over many further k-points): 8 s on 16 vCPUs (AMD EPYC).", "Together these used 6.5 vCPU-minutes."]}}